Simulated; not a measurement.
{"formula": "Zr3RhPt2In2Al", "space_group": "Amm2", "property": "orbital make-up of the electronic states", "method": {"name": "r²SCAN, with Löwdin's projections of the states", "program": "our DFT code", "known_error": "In our tests on 61 crystals, our DFT code and VASP agreed within 0.05 eV on a centre and 1 point on a share nine times in ten, but another choice of orbitals often changes a share by 10 to 60% of itself, and typically moves a centre by 0.1 eV, or by 0.3 for an early metal's d and 0.7 for a metal's p."}, "notes": ["Our DFT code projects the states on free atoms' orbitals, made orthogonal by Löwdin's method, and our own script averages over energy, so counts and shares are approximate.", "A shell's centre is the mean energy of the middle 80% of its filled states, over all its element's atoms, and its marks are the means around their 10% and 90% points. Its count includes its share of the bonds, so a formally empty shell has one too.", "Energies are from the Fermi level, and states are counted down to −12 eV, or −17 for Zr 4d, In 5s, In 5p and Al 3p. A shell may have gaps between its marks, so its centre is a mean and needn't be a level. Weight in a distant band can pull a mark far out, and the centre too.", "Densities of states are of both spins, and are converged to about 5%, except beside narrow peaks and in dips. Those at the Fermi level are averaged over about 0.1 eV, so beside a steep edge they take in its tail.", "The rest of the states lies in shells that aren't named, such as most elements' outer s, or in no orbital, as between the atoms. Most metals' empty p shells aren't projected on, so their neighbours' counts and shares take in part of that weight.", "These states are calculated without spin–orbit coupling, which would split In 5p and Pt 5d."], "structure": {"cell": {"a": 3.564, "b": 12.901, "c": 7.345}, "sites": [["Zr", "2a", 0, 0, 0], ["Zr", "4d", 0, 0.194, 0.3875], ["Rh", "2a", 0, 0, 0.5661], ["Pt", "4e", 0.5, 0.1615, 0.1036], ["In", "4e", 0.5, 0.1311, 0.7254], ["Al", "2b", 0.5, 0, 0.3308]], "relaxed_in": "r²SCAN", "starting_structure": "a calculated one from the Open Quantum Materials Database"}, "values": {"filled_shells": {"Zr 4d": {"electrons_per_atom": 2.9, "centre_eV": -2.54, "lower_mark_eV": -5.6, "upper_mark_eV": -0.4}, "Rh 4d": {"electrons_per_atom": 8.4, "centre_eV": -2.72, "lower_mark_eV": -4.2, "upper_mark_eV": -1.2}, "Pt 5d": {"electrons_per_atom": 8.8, "centre_eV": -4.01, "lower_mark_eV": -5.0, "upper_mark_eV": -2.6}, "In 5s": {"electrons_per_atom": 1.1, "centre_eV": -6.27, "lower_mark_eV": -8.3, "upper_mark_eV": -2.3}, "In 5p": {"electrons_per_atom": 2.4, "centre_eV": -2.86, "lower_mark_eV": -6.2, "upper_mark_eV": -0.4}, "Al 3p": {"electrons_per_atom": 2.3, "centre_eV": -3.09, "lower_mark_eV": -6.1, "upper_mark_eV": -0.5}}, "states_at_the_fermi_level_per_eV_per_atom": 0.38, "mean_states_per_eV_per_atom_in_ranges_from_the_fermi_level": {"−1.5 to 0 eV": 0.62, "−0.3 to 0 eV": 0.61, "0 to 0.3 eV": 0.26, "0 to 1.5 eV": 0.6}, "shares_at_the_fermi_level_percent": {"Zr 4d": 44, "In 5p": 18, "Rh 4d": 9, "Pt 5d": 9, "Al 3p": 8, "In 5s": 1, "the rest": 11}, "states_at_the_fermi_level_per_eV_per_atom_of_its_element": {"Zr 4d": 0.51, "Rh 4d": 0.32, "Pt 5d": 0.15, "In 5s": 0.013, "In 5p": 0.31, "Al 3p": 0.27}}, "ground_state": {"method": "r²SCAN", "program": "our DFT code", "energy_above_hull_meV_per_atom": 2, "magnetic_order": "none"}, "notes_on_the_results": {"notes": ["Within 1.5 eV of the Fermi level the density of states, per eV and atom and averaged over about 0.1 eV, is highest (1.05) at +1.35 eV. Within 1.5 eV of the Fermi level it is lowest (0.25) at +0.20 eV."]}, "run_times": {"this_property": ["Our DFT code, r²SCAN single point with density of states (9 atoms, 360 k-points, 2,178-point k-mesh for the density of states): 45 s on 16 vCPUs (AMD EPYC)."]}}